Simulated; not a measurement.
{"formula": "TiV5", "space_group": "Cmmm", "property": "relaxed structure and formation energy", "method": {"name": "r²SCAN", "program": "dft", "known_error": "On magnetic metals in our tests, it missed measured formation enthalpies by 0.08 eV per atom and volumes by 2% on average. Its competing phases and elements may have used any of our builds. Put on one zero, their energies agreed within 0.13 meV per atom in nine of ten, but about one magnetic run in fifty ended in another state."}, "notes": ["A learned potential took the relaxation's first steps, and DFT finished it. No distortion of lower symmetry was looked for, except any that an order of spins or orbitals brings, so the crystal may be unstable against one.", "The hull is built from a list of measured and predicted phases of these elements, in the same method. Most of those were relaxed by a learned potential and then loosely by DFT, which in a few left the potential's cell as it was.", "In our tests the cohesive energies of 22 transition metals missed by 0.4 eV per atom on average, and a compound carries its elements' errors in proportion.", "The states at the Fermi level are averaged over about 0.1 eV.", "A label such as V1 counts that element's sites, in the structure's order.", "The formation energy is relative to ω-Ti (lower in r²SCAN than its usual form) and bcc V.", "r²SCAN can give a metal moments that are too large, or that the real one lacks, and can choose the wrong order.", "r²SCAN's large moments on V made several metals' volumes over 5% too large in our tests."], "structure": {"cell": {"a": 4.322, "b": 12.985, "c": 3.06}, "sites": [["Ti", "2a", 0, 0, 0], ["V", "2c", 0.5, 0, 0.5], ["V", "4i", 0, 0.3333, 0], ["V", "4j", 0, 0.1741, 0.5]], "relaxed_in": "r²SCAN", "before_relaxation": {"source": "a calculated one from the Alexandria database", "space_group": "Cmmm", "cell": {"a": 4.346, "b": 12.759, "c": 3.043}, "sites": [["Ti", "2a", 0, 0, 0], ["V", "2c", 0.5, 0, 0.5], ["V", "4i", 0, 0.3343, 0], ["V", "4j", 0, 0.1767, 0.5]]}}, "values": {"formation_energy_eV_per_atom": 0.01, "energy_above_hull_meV_per_atom": 18, "cohesive_energy_eV_per_atom": 4.66, "band_gap_eV": 0.0, "states_at_fermi_level_per_eV_per_atom": 1.33, "unenhanced_sommerfeld_coefficient_mJ_per_K2_per_mol_of_atoms": 3.14, "density_g_per_cm3": 5.85, "volume_Å3_per_atom": 14.31, "magnetic_order": "antiferromagnetic", "kind_of_order_is_decided_in_this_method": true, "net_moment_μB_per_formula_unit": 0.0, "dimensions_of_bonding": 3, "is_polar": false, "nearest_neighbours_Å": {"V–V": 2.57, "Ti–V": 2.65}, "neighbours": {"Ti": "12 V (4 at 2.65, 4 at 2.73 and 4 at 3.06 Å) and 2 Ti at 3.06 Å", "V1": "4 Ti at 2.65 Å and 10 V (4 at 2.65, 2 at 3.06 and 4 at 3.13 Å)", "V2": "12 V (2 at 2.57, 6 at 2.65 and 4 at 3.06 Å) and 2 Ti at 3.06 Å", "V3": "12 V at 2.57 to 3.13 Å and 2 Ti at 2.73 Å"}, "lowest_mixture_of_other_formulas": [{"formula": "TiV2", "space_group": "I4/mmm", "share_of_atoms": 0.5, "formation_energy_eV_per_atom": -0.016, "structure_is_from": "Alexandria"}, {"formula": "V", "share_of_atoms": 0.5}], "energy_above_that_mixture_meV_per_atom": 18}, "notes_on_the_results": {"notes": ["Another structure of this formula, one from Alexandria in space group P-1, lies 21 meV per atom above the crystal."]}, "run_times": {"relaxation_and_ground_state": ["The learned potential PET-OMat, first guess at the structure, which DFT may not use (6 atoms): 8 s on 4 vCPUs (Intel Xeon).", "r²SCAN single point, 18 runs: from 8 s (6 atoms, 486 k-points, light settings) to 99 s (12 atoms, 243 k-points, spin-polarised, light settings) on 4 vCPUs, summing to 9.4 min.", "r²SCAN single point, 18 runs (12 atoms, spin-polarised): from 10 s (280 k-points, light settings) to 64 s (378 k-points, light settings) on 16 vCPUs, summing to 8.1 min.", "r²SCAN relaxation, with its SCF unconverged (6 atoms, 432 k-points, spin-polarised, 1 step): 72 s on 16 vCPUs (AMD EPYC).", "r²SCAN relaxation (6 atoms, 432 k-points, spin-polarised, 11 steps): 6.9 min on 16 vCPUs (AMD EPYC).", "r²SCAN relaxation, 2 runs (spin-polarised): 12 s (6 atoms, 1,080 k-points, 4 steps) and 26 s (12 atoms, 240 k-points, 8 steps) on 16 vCPUs (AMD EPYC).", "r²SCAN single point with band energies (12 atoms, 540 k-points, bands at 220 k-points, spin-polarised): 35 s on 16 vCPUs (AMD EPYC).", "Together these used 5.3 vCPU-hours."]}}